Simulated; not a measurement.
{"formula": "GeTe", "space_group": "Cmcm", "property": "Bader charges", "method": {"name": "r²SCAN+rVV10, with Bader's analysis of the density", "program": "our DFT code", "known_error": "In our tests on over 100 crystals, our DFT code's and VASP's mean charges of an element differed by 0.01 e in the median, and by about 0.3 e at most, in perchlorates, where our DFT code's match a calculation with all the electrons."}, "notes": ["A Bader charge is not an oxidation state: in a salt it's usually smaller, and in an alloy it also counts how the atoms share the space.", "Our own script averages the atoms' charges, and gives any maximum of the density on a bond between two like atoms of a non-metal or metalloid to those atoms.", "The values leave out spin–orbit coupling."], "caution": "The crystal's structure or ground state is in some doubt; see the notes after the results.", "values": {"mean_charges_e": {"Ge": 0.41, "Te": -0.41}, "mean_basin_volumes_Å3": {"Ge": 21.8, "Te": 33.5}}, "structure": {"cell": {"a": 4.216, "b": 12.279, "c": 4.269}, "sites": [["Ge", "4c", 0, 0.1479, 0.25], ["Te", "4c", 0, 0.3675, 0.25]], "relaxed_in": "r²SCAN+rVV10", "starting_structure": "a calculated one from the Open Quantum Materials Database"}, "ground_state": {"method": "r²SCAN+rVV10", "program": "our DFT code", "energy_above_hull_meV_per_atom": 83, "magnetic_order": "none"}, "notes_on_the_results": {"notes": ["The remaining notes are on the crystal's structure and ground state.", "The crystal lies 83 meV per atom above another structure of this formula, one from Alexandria in space group R-3m.", "Another structure of this formula, one from the Materials Project in space group R3m, lies 58 meV per atom below the crystal.", "In r²SCAN+rVV10, a gap as narrow as this crystal's is often half the real one, or less."]}, "run_times": {"this_property": ["Our DFT code, r²SCAN+rVV10 single point with Bader charges (4 atoms, 324 k-points): 13 s on 4 vCPUs (Intel Xeon)."]}}